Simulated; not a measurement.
{"formula": "Ca(OH)Cl", "space_group": "P3m1", "property": "refractive index and optical absorption", "method": {"name": "r²SCAN+rVV10 by independent particles, moved to HSE06's gap, without excitons, local fields, phonons or spin–orbit coupling", "program": "dft", "known_error": "In our tests on 54 crystals with direct gaps over 1.2 eV, it missed the refractive index measured below the gap by 3% on average, while Abbe numbers were about a quarter too high, and absorption near the edge was often only half the measured."}, "notes": ["Local fields would lower the index and the absorption most for light polarised perpendicular to its layers. In our tests on four layered semiconductors, that index less the one within the layers was 0.2 to 0.6 too high, so a large birefringence may be half the real one, and a small one many times too small or of the wrong sign.", "The onsets share the error of HSE06's gap. In our tests on 19 crystals other than halides to which it gave over 6 eV, HSE06 missed the measured gap, mostly an edge of absorption, by 0.65 eV on average, and was usually too narrow.", "The remaining notes are on the crystal's structure and ground state.", "The gap in r²SCAN+rVV10 is typically 20 to 30% too narrow, by our tests."], "structure": {"cell": {"a": 3.79, "c": 5.103}, "sites": [["Ca", "1a", 0, 0, 0], ["O", "1b", "1/3", "2/3", 0.1501], ["H", "1b", "1/3", "2/3", 0.3398], ["Cl", "1c", "2/3", "1/3", 0.6538]], "relaxed_in": "r²SCAN+rVV10", "starting_structure": "a calculated one from the Alexandria database"}, "values": {"refractive_index_at_long_wavelengths": 1.67, "electronic_permittivity": 2.8, "refractive_index_at_589_nm": 1.69, "refractive_index_at_589_nm_by_polarisation": {"across c": 1.7, "along c": 1.68}, "birefringence_at_long_wavelengths": 0.019, "birefringence_at_589_nm": 0.021, "abbe_number": 51, "onset_of_direct_absorption_at_1_per_μm_eV": 6.77, "onset_above_band_gap_eV": 0.02, "onset_of_direct_absorption_at_10_per_μm_eV": 7.68, "direct_absorption_at_589_nm_per_μm": 0, "efficiency_of_an_ideal_solar_cell_0.5_μm_thick_by_direct_absorption_percent": 0.0}, "ground_state": {"method": "r²SCAN+rVV10", "program": "dft", "energy_above_hull_meV_per_atom": 24, "magnetic_order": "none"}, "notes_on_the_results": {"notes": ["Every transition is moved up by 0.86 eV, which makes the least direct gap 6.75 eV, as in HSE06. That is also its band gap.", "The transition across r²SCAN+rVV10's least direct gap, at Γ, is allowed: its Kane energy 2|p|²/m is 6.13 eV, as a mean over polarisations (9.2 across c and 0.00 along c). That is summed over the 2 transitions within about 0.03 eV of the lowest.", "Some polarisation reaches 1 per μm at 6.76 eV, and at 7.54 eV all of them do, a spread of 0.78 eV. By axis, it is first reached at 6.76 eV across c and 7.54 eV along c.", "Up to 14 eV, the mean ε₂, smoothed by 0.1 eV, has peaks of 4.4 at 9.0 eV, 4.3 at 10.2 eV and 4.2 at 10.9 eV.", "The remaining notes are on the crystal's structure and ground state.", "The crystal lies 24 meV per atom above another structure of this formula, one from the Materials Project in space group P6_3mc."]}, "run_times": {"this_property": ["HSE06 single point with band energies (4 atoms, 100 k-points, bands at 5 k-points): 10 s on 16 vCPUs (Intel Xeon).", "r²SCAN+rVV10 single point with independent-particle optics (4 atoms, 288 k-points, 32 bands, k·p interpolation between the k-points): 19 s on 4 vCPUs (Intel Xeon).", "r²SCAN+rVV10 single point with independent-particle optics (4 atoms, 288 k-points, 1 k-point for the optics, 15 empty bands): 10 s on 4 vCPUs (Intel Xeon).", "Together these used 4.6 vCPU-minutes."]}}